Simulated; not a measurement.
{"formula": "La5SnSb4", "space_group": "I4/m", "property": "electric field gradients and quadrupole couplings", "method": {"name": "r²SCAN+rVV10", "program": "dft", "known_error": "In our tests on 74 crystals, 83 quadrupole couplings of various elements lay typically 10% from the measured ones, and within 25% four times in five, though small ones can be far off."}, "notes": ["The gradients are for atoms at rest. Vzz is the tensor's principal value of largest size. A coupling is the size of eQVzz/h, for the isotope's tabulated quadrupole moment Q (Stone, IAEA, INDC(NDS)-0833, 2021). A site's number counts its element's sites in the structure's order.", "Spin–orbit coupling is left out, which can move the gradients at and beside Sn and Sb. In our tests it moved some heavy elements' by next to nothing, and Bi's in Bi₂Se₃ by over half."], "caution": "Some of these results are doubtful; see the notes after them.", "structure": {"cell": {"a": 10.341, "c": 6.518}, "sites": [["La", "2a", 0, 0, 0], ["La", "8h", 0.1975, 0.3985, 0], ["Sn", "2b", 0, 0, 0.5], ["Sb", "8h", 0.0997, 0.7, 0]], "relaxed_in": "r²SCAN+rVV10", "starting_structure": "a calculated one from the Alexandria database"}, "values": {"sites": {"La1": {"Vzz_1e21_V_per_m2": 4.12, "asymmetry": 0.0, "isotope": "139La", "quadrupole_coupling_size_MHz": 20.5, "highest_NQR_line_MHz": 4.4}, "La2": {"Vzz_1e21_V_per_m2": -0.49, "asymmetry": 0.37, "isotope": "139La", "quadrupole_coupling_size_MHz": 2.45, "highest_NQR_line_MHz": 0.517}, "Sn": {"Vzz_1e21_V_per_m2": 4.81, "asymmetry": 0.0}, "Sb": {"Vzz_1e21_V_per_m2": 0.75, "asymmetry": 0.02, "Vzz_axis": "at right angles to c", "isotope": "121Sb", "quadrupole_coupling_size_MHz": 9.85, "highest_NQR_line_MHz": 2.95}}}, "ground_state": {"method": "r²SCAN+rVV10", "program": "dft", "energy_above_hull_meV_per_atom": 62, "magnetic_order": "none"}, "notes_on_the_results": {"notes": ["Among the atoms of Sb, Vzz lies along 2 different directions.", "By Löwdin's projections, Sb's p orbital along the axis of Vzz holds 1.29 electrons, and the two across it 1.30 each on average. These counts move charge from anions to cations, so they compare only between sites with like neighbours, and to about 0.03 electron. In our tests an imbalance of under 0.2 electron followed the gradient poorly.", "At La1, La2 and Sn, a coarser mesh of k-points may change the gradient by up to a quarter, or by 0.04 × 10²¹ V/m² where it is small."]}, "run_times": {"this_property": ["r²SCAN+rVV10 single point with electric field gradients, 2 runs (10 atoms): 21 s (648 k-points) and 32 s (1,215 k-points) on 16 vCPUs (AMD EPYC).", "r²SCAN+rVV10 single point (10 atoms, 256 k-points): 20 s on 16 vCPUs (AMD EPYC).", "Together these used 19 vCPU-minutes."]}}